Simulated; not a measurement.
{"formula": "TiPd5In4", "space_group": "P4/mmm", "property": "orbital make-up of the electronic states", "method": {"name": "r²SCAN, with Löwdin's projections of the states", "program": "our DFT code", "known_error": "In our tests on 61 crystals, our DFT code and VASP agreed within 0.05 eV on a centre and 1 point on a share nine times in ten, but another choice of orbitals often changes a share by 10 to 60% of itself, and typically moves a centre by 0.1 eV, or by 0.3 for an early metal's d and 0.7 for a metal's p."}, "notes": ["Our DFT code projects the states on free atoms' orbitals, made orthogonal by Löwdin's method, and our own script averages over energy, so counts and shares are approximate.", "A shell's centre is the mean energy of the middle 80% of its filled states, over all its element's atoms, and its marks are the means around their 10% and 90% points. Its count includes its share of the bonds, so a formally empty shell has one too.", "Energies are from the Fermi level, and states are counted down to −12 eV, or −17 for Ti 3d, In 5s and In 5p. A shell may have gaps between its marks, so its centre is a mean and needn't be a level. Weight in a distant band can pull a mark far out, and the centre too.", "Densities of states are of both spins, and are converged to about 5%, except beside narrow peaks and in dips. Those at the Fermi level are averaged over about 0.1 eV, so beside a steep edge they take in its tail.", "The rest of the states lies in shells that aren't named, such as most elements' outer s, or in no orbital, as between the atoms. Most metals' empty p shells aren't projected on, so their neighbours' counts and shares take in part of that weight.", "These states are calculated without spin–orbit coupling, which would split In 5p."], "structure": {"cell": {"a": 3.267, "c": 16.044}, "sites": [["Ti", "1a", 0, 0, 0], ["Pd", "1d", 0.5, 0.5, 0.5], ["Pd", "2h", 0.5, 0.5, 0.087], ["Pd", "2h", 0.5, 0.5, 0.2978], ["In", "2g", 0, 0, 0.1933], ["In", "2g", 0, 0, 0.3979]], "relaxed_in": "r²SCAN", "starting_structure": "a calculated one from the Alexandria database"}, "values": {"filled_shells": {"Ti 3d": {"electrons_per_atom": 2.7, "centre_eV": -2.42, "lower_mark_eV": -4.9, "upper_mark_eV": -0.3}, "Pd 4d": {"electrons_per_atom": 9.3, "centre_eV": -3.47, "lower_mark_eV": -5.0, "upper_mark_eV": -2.0}, "In 5s": {"electrons_per_atom": 1.0, "centre_eV": -6.63, "lower_mark_eV": -8.9, "upper_mark_eV": -2.0}, "In 5p": {"electrons_per_atom": 2.1, "centre_eV": -3.78, "lower_mark_eV": -7.5, "upper_mark_eV": -0.6}}, "states_at_the_fermi_level_per_eV_per_atom": 0.41, "mean_states_per_eV_per_atom_in_ranges_from_the_fermi_level": {"−1.5 to 0 eV": 0.48, "−0.3 to 0 eV": 0.43, "0 to 0.3 eV": 0.34, "0 to 1.5 eV": 0.55}, "shares_at_the_fermi_level_percent": {"In 5p": 32, "Ti 3d": 28, "Pd 4d": 25, "In 5s": 7, "the rest": 9}, "states_at_the_fermi_level_per_eV_per_atom_of_its_element": {"Ti 3d": 1.13, "Pd 4d": 0.2, "In 5s": 0.072, "In 5p": 0.32}}, "ground_state": {"method": "r²SCAN", "program": "our DFT code", "energy_above_hull_meV_per_atom": 14, "magnetic_order": "none"}, "notes_on_the_results": {"notes": ["Within 1.5 eV of the Fermi level the density of states, per eV and atom and averaged over about 0.1 eV, is highest (0.83) at +0.60 eV. Within 1.5 eV of the Fermi level it is lowest (0.28) at the lower end of that range."]}, "run_times": {"this_property": ["Our DFT code, r²SCAN single point with density of states (10 atoms, 363 k-points, 1,600-point k-mesh for the density of states): 23 s on 16 vCPUs (Intel Xeon)."]}}